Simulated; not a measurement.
{"fragment": "O", "formula": "O", "covered_by": "CH*, 6 in the cell, or 5.8 a nm²", "face": "Ir(111)", "about": "Part of a network of reactions for the thermal atomic layer deposition of Ir on itself. The slab was cut from the crystal at rev-vdW-DF2's lattice (a = 3.859 Å), and is 11.1 Å thick, with its lowest 67% of atoms held. In rev-vdW-DF2's tests of this slab with Cl, CO and an adatom, a finer k-mesh than the energies' moved an energy of adsorption by up to 0.02 eV (1.0%), a wider cell (where the site was the same) by 0.05 eV (2.3%), and more held layers by 0.06 eV (2.9%), where the percentages are of those energies' mean size.", "method": "Plane-wave PAW DFT in our DFT code. rev-vdW-DF2 made the structures and vibrations, from starts that learned potentials proposed, and r²SCAN+rVV10, optB88-vdW and RPBE are single points on those structures. optB88-vdW is close kin to rev-vdW-DF2, so their agreement shows little. RPBE has no dispersion, so it binds large fragments too weakly, to the slab and to each other. A star marks what is adsorbed. Energies are electronic, with no zero-point energy unless they say so. PET-MAD ran with D3 dispersion. The slab is Ir96, with its lowest 64 atoms held, in a cell of 1.03 nm² by 27.5 Å, with a dipole correction. Its k-mesh is 2×2 shifted for structures and 3×3 shifted for energies, which are extrapolated from a Gaussian smearing of 0.2 eV. Each energy had a search for lower electronic states. rev-vdW-DF2's also tested for a magnet, and the other methods have spin only where it found one. In a bond or a structure the slab's atoms are marked (s) and the layer's (l), and z is from the slab's highest atom under the layer alone. Atoms count as bonded within 1.22 times the sum of their covalent radii plus 0.1 Å, and hollows of different stacking aren't told apart. Wavenumbers are with the slab held still, so by the reduced mass the stretch of a bond to one of its atoms is too low, by up to about half where that atom is much the lighter. The layer is held still too, so the stretch of a heavy atom's bond to one of its light atoms can be several times too low. The layer's copies are spectators, and whatever the equation names is added to them. Every structure has that same count, which stay whole on the slab but are arranged anew, and its energy is taken against the layer alone, as its own search arranged it, which needn't be the lowest way. What is added can squeeze the spectators into the rest of a small cell, which can cost more than on a wide face at this coverage. Only a metal atom that is added, bare or in a complex, may bond to spectators, and not if one of its ligands is their like. Any other bond to one counts as another species, and so as another step. Whether such a layer would form, or last at a process's temperature, isn't tested here.", "the_layer_alone_in_rev-vdW-DF2": {"copies_by_their_bonds": {"C to 3 Ir": 6}}, "known_errors": ["Against 9 binding energies of H, O and small molecules on Ru, Rh and Ir, derived from measurements, the mean absolute error was 0.33 eV (29% of the mean size) in rev-vdW-DF2, 0.49 (43%) in r²SCAN+rVV10, 0.33 (29%) in optB88-vdW and 0.29 (25%) in RPBE. In rev-vdW-DF2, all of them were too strong. RPBE's error is mostly that of NH₃ and two alkanes, which it binds too weakly or not at all. In rev-vdW-DF2, 7 differences between them of over 0.2 eV (0.61 on average) were 25% off, and 100% had the right sign. So rev-vdW-DF2 missed our pass mark (0.2 eV and 25%, with differences under 50% off and 85% right in sign). Trends between faces are barely tested. No measured case had a halogen, a precursor or a large ligand, or was on Mo or a compound.", "That check is of clean faces. Among spectators only two values were checked, water's binding among O on Ru and CO's barrier to burning among O on Rh (with 0.44 of a layer, against the measured 0.5), and the mean absolute error was 0.18 eV (20% of the mean size) in rev-vdW-DF2, 0.33 (37%) in r²SCAN+rVV10, 0.18 (21%) in optB88-vdW and 0.27 (30%) in RPBE. These are too few for a pass.", "A lower arrangement may exist. A fragment that is no step's reactant has seldom had such a start.", "Of 161 random states and tops on covered faces, a search twice as long from another seed found one lower by over 0.1 eV for 29 (18%), by 1.12 eV at most, and only a higher one for 25. It found one for 1 of the 2 that had none.", "In 14 random cases with no spin in the narrower cells, VASP's r²SCAN+rVV10 gave the saddles' heights over their two ends within 0.008 eV of this program's on average (1.0% of their mean size), and 0.04 eV at worst."], "search": "The learned potential PET-MAD relaxed 56 starts, and then 32 changes to the lowest. Another learned potential relaxed the lowest again. DFT relaxed 4 of the proposed structures.", "reaction": "H2O(g) → O* + H2(g)", "its_energy_eV": {"covered": {"rev-vdW-DF2": 0.94, "r²SCAN+rVV10": 0.94, "optB88-vdW": 0.92, "RPBE": 1.41, "range": "0.49 eV, 47% of their mean size (0.02 eV without RPBE)", "signs": "agree"}, "clean": {"rev-vdW-DF2": 0.44, "r²SCAN+rVV10": 0.42, "optB88-vdW": 0.4, "RPBE": 0.85}}, "rise_from_the_clean_face_eV": {"rev-vdW-DF2": 0.49, "r²SCAN+rVV10": 0.51, "optB88-vdW": 0.52, "RPBE": 0.56, "range": "0.07 eV, 13% of their mean size (0.03 eV without RPBE)", "signs": "agree"}, "in_rev-vdW-DF2": {"bonded": "O to 3 Ir", "bonded_on_the_clean_face": "O to 3 Ir", "bonds_to_the_slab_Å": {"O1–Ir(s)": [2.07, 2.07, 2.08]}, "bader_charge_e": -0.76, "work_function_eV": {"the_layer_alone": 4.53, "with_it": 4.61}, "wavenumbers_cm-1": "318 353 502", "to_the_nearest_spectators_Å": ["O1–C(l) 3.20", "O1–C(l) 4.09", "O1–C(l) 4.10"], "structure_Å": "O1 0.00 0.00 1.25; Ir(s) -0.01 -1.62 -0.05; Ir(s) -1.34 0.72 -0.15; Ir(s) 1.33 0.73 -0.15; C(l) 0.08 -3.20 1.18; C(l) 4.01 -0.80 1.18; C(l) -4.02 -0.79 1.18"}, "run_times": ["a search for a fragment's layers with the learned potential PET-MAD (136 atoms): 1,180 s on 16 vCPUs (AMD EPYC).", "anneals by molecular dynamics, and relaxations with a learned potential, and not DFT (108 atoms): 118 s on one shared H100.", "relaxations with a learned potential, and not DFT, 2 runs (108 to 109 atoms): 1 s each on one shared H100.", "rev-vdW-DF2 relaxation of a slab in our DFT code, 8 runs (108 to 109 atoms): 69 to 696 s each on 16 vCPUs (AMD EPYC, Intel Xeon).", "rev-vdW-DF2 single point on a slab in our DFT code, with a search for lower electronic states, 3 runs (108 to 109 atoms): 55 to 1,237 s each on 16 vCPUs (AMD EPYC, Intel Xeon).", "a search for a fragment's poses with the learned potential PET-MAD (97 atoms): 48 s on 16 vCPUs (AMD EPYC).", "a search for a fragment's poses among spectators with the learned potential PET-MAD (109 atoms): 172 s on 16 vCPUs (AMD EPYC).", "r²SCAN+rVV10 single point on a slab in our DFT code, with a search for lower electronic states, 2 runs (108 to 109 atoms): 253 to 351 s each on 16 vCPUs (AMD EPYC, Intel Xeon).", "optB88-vdW single point on a slab in our DFT code, with a search for lower electronic states, 2 runs (108 to 109 atoms): 68 to 94 s each on 16 vCPUs (AMD EPYC).", "RPBE single point on a slab in our DFT code, with a search for lower electronic states, 2 runs (108 to 109 atoms): 54 to 63 s each on 16 vCPUs (AMD EPYC).", "rev-vdW-DF2 force constants of an adsorbate by finite differences in our DFT code (109 atoms): 138 s on 16 vCPUs (AMD EPYC)."]}